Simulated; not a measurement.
{"formula": "Mn2GaCrO6", "space_group": "P1", "property": "dielectric response", "method": {"name": "r²SCAN+U (U = 1.7 eV on Mn and 1 eV on Cr) finite displacements for the vibrations and the Born charges, by forces and Berry phases, and HSE06 perturbation theory for the electronic permittivity, at 0 K, in its magnetic order", "program": "dft", "known_error": "In our tests of this method on magnetic insulators in which HSE06 gave a value, most of them with a U, the electronic permittivity was typically 5% from the measured one (12 crystals, whose mean errors reached 10%), and the static one typically 7% (15, many measured at room temperature, whose mean errors reached 21%)."}, "notes": ["Perturbation theory here doesn't take r²SCAN with spin, so the electronic permittivity is HSE06's, on the same structure.", "The indices and the reflectance, at normal incidence, hold well below the gap and above the vibrations, and the polarisability is by Clausius and Mossotti's relation. A single permittivity is a mean over directions, and the single index and the reflectance follow from the mean electronic permittivity. The principal indices are listed lowest first, and the birefringence is their spread.", "Tensors have x along a and y in the plane of a and b, and a Born tensor is that of the atom at its site's listed position, with a row for each direction of the field. An element's sites are numbered in the structure's order.", "The listed frequencies are harmonic, at Γ and transverse, with each degenerate set given once. Stability away from Γ wasn't calculated.", "The static permittivity is for a cell that keeps its shape, so it leaves out any part from a piezoelectric strain.", "The remaining notes are on the crystal's structure and ground state.", "In our tests on oxides, the gap in r²SCAN with a U missed measured ones by 0.5 eV on average, and was about as often too wide as too narrow.", "r²SCAN+U can choose the wrong magnetic order, or give one to a crystal that really has none."], "caution": "Some of these results are doubtful; see the notes after them.", "structure": {"cell": {"a": 4.979, "b": 5.032, "c": 5.335, "alpha": 64.53, "beta": 62.24, "gamma": 61.12}, "sites": [["Mn", "1a", 0, 0, 0], ["Mn", "1a", 0.4931, 0.5001, 0.5108], ["Ga", "1a", 0.1933, 0.2104, 0.3911], ["Cr", "1a", 0.693, 0.7009, 0.9131], ["O", "1a", 0.097, 0.4226, 0.6952], ["O", "1a", 0.28, 0.9275, 0.1903], ["O", "1a", 0.4078, 0.8046, 0.6984], ["O", "1a", 0.5839, 0.308, 0.2033], ["O", "1a", 0.8065, 0.0842, 0.7201], ["O", "1a", 0.8879, 0.5874, 0.2214]], "relaxed_in": "r²SCAN+U (U = 1.7 eV on Mn and 1 eV on Cr)", "starting_structure": "a calculated one from the Alexandria database"}, "values": {"static_permittivity": 13.1, "electronic_permittivity": 5.33, "ionic_permittivity": 7.72, "refractive_index": 2.31, "principal_refractive_indices": [2.196, 2.331, 2.397], "birefringence": 0.201, "reflectance_below_the_gap": 0.157, "electronic_polarisability_Å3_per_formula_unit": 14.1, "static_permittivity_tensor": [[13.2, -0.4, 0.5], [-0.4, 11.5, -0.6], [0.5, -0.6, 14.5]], "electronic_permittivity_tensor": [[5.74, 0.05, -0.02], [0.05, 4.89, 0.19], [-0.02, 0.19, 5.36]], "born_charges_e": [{"site": "Mn1", "mean": 3.31, "tensor": [[3.91, 0.32, 0.17], [-0.34, 2.96, 0.35], [0.09, 0.6, 3.08]]}, {"site": "Mn2", "mean": 3.4, "tensor": [[3.63, -0.08, -0.1], [0.36, 2.84, 0.24], [-0.11, 0.7, 3.73]]}, {"site": "Ga", "mean": 3.47, "tensor": [[3.52, -0.03, 0.51], [0.27, 3.4, -0.11], [-0.09, 0.12, 3.5]]}, {"site": "Cr", "mean": 2.99, "tensor": [[3.14, -0.19, -0.55], [-0.32, 2.89, 0.01], [0.2, -0.09, 2.92]]}, {"site": "O1", "mean": -2.11, "tensor": [[-2.49, 0.23, 0.71], [-0.24, -1.94, -0.34], [1.09, -0.4, -1.9]]}, {"site": "O2", "mean": -2.3, "tensor": [[-2.75, 0.22, -0.49], [0.44, -1.98, -0.4], [-1.06, -0.71, -2.18]]}, {"site": "O3", "mean": -2.2, "tensor": [[-1.99, -0.04, -0.64], [0.22, -2.44, -0.48], [-0.68, -0.49, -2.15]]}, {"site": "O4", "mean": -2.15, "tensor": [[-1.8, -0.25, 0.49], [-0.21, -2.33, -0.28], [0.54, -0.4, -2.33]]}, {"site": "O5", "mean": -2.16, "tensor": [[-2.51, -0.67, -0.27], [-0.23, -1.81, 0.59], [-0.22, 0.38, -2.16]]}, {"site": "O6", "mean": -2.25, "tensor": [[-2.65, 0.51, 0.16], [0.05, -1.59, 0.42], [0.23, 0.3, -2.51]]}], "infrared_active_frequencies_cm-1": [176, 209, 239, 253, 261, 267, 281, 292, 304, 315, 335, 363, 381, 392, 412, 426, 455, 476, 504, 512, 533, 537, 548, 566, 608, 622, 660], "permittivity_that_each_adds": [0.42, 0.37, 0.05, 0.24, 0.05, 0.05, 0.2, 0.12, 0.9, 0.15, 0.13, 0.16, 0.15, 0.41, 0.28, 0.13, 0.55, 0.58, 1.24, 0.55, 0.38, 0.42, 0.05, 0.04, 0.03, 0.03, 0.05], "other_optical_frequencies_cm-1": [], "highest_polar_longitudinal_frequency_cm-1": 736}, "ground_state": {"method": "r²SCAN+U", "program": "dft", "energy_above_hull_meV_per_atom": 60, "magnetic_order": "antiferromagnetic"}, "notes_on_the_results": {"notes": ["Of the 7.72 that the ions add to the mean permittivity, 1.24 comes from the vibration at 504 cm⁻¹ (kinetic energy 76% O and 13% Mn) and 0.90 from that at 304 cm⁻¹ (44% O, 38% Mn and 16% Ga). The lowest vibration that adds 0.1 or more is at 176 cm⁻¹ (50% Ga, 31% Mn and 11% O), and adds 0.42. The polar vibrations' mean frequency, weighted by what each adds and taken over inverse squares, is 339 cm⁻¹.", "The lowest optical vibration's kinetic energy is 50% Ga, 31% Mn and 11% O, and the highest one's 98% O.", "Where the gap without exact exchange is narrow or closed, as it is here, HSE06's electronic permittivity can be far off.", "For comparison, the crystal was relaxed again and calculated wholly in PBEsol, with a U of 2.8 eV on Cr and 3.9 eV on Mn. Its volume there is 0.2% larger. Its gap on the k-mesh is then 1.02 eV. That gives a mean electronic permittivity of 7.63 and a static one of 15.1, with the lowest vibration at 173 cm⁻¹. That relaxation, and any run in PBEsol with phonons or Berry phases, count in this record's times, but not in its values.", "The remaining notes are on the crystal's structure and ground state.", "In rougher runs, whose k-points may differ, another magnetic order lies only 2.8 meV per Mn or Cr atom above the one that is given, and has a gap in r²SCAN+U that is about 0.7 eV narrower."]}, "run_times": {"this_property": ["r²SCAN+U finite-difference Γ-point phonons with their ground state (20 atoms, 120 k-points, spin-polarised): 14 min on 16 vCPUs (AMD EPYC).", "r²SCAN+U single point with Berry-phase polarisation, 61 runs (20 atoms, 280 k-points, spin-polarised): 37 to 79 s each on 16 vCPUs (AMD EPYC), summing to 52 min.", "HSE06 single point (20 atoms, 48 k-points, spin-polarised): 5.8 min on 16 vCPUs (AMD EPYC).", "HSE06 DFPT permittivity and Born charges with their ground state (20 atoms, 48 k-points, further k-points of its own for the field's response, spin-polarised): 9.5 min on 32 vCPUs (Intel Xeon).", "PBEsol+U single point, 4 runs (20 atoms, spin-polarised): from 18 s (24 k-points, light settings) to 36 s (48 k-points) on 4 vCPUs (Intel Xeon), summing to 1.7 min.", "PBEsol+U single point (20 atoms, 200 k-points, spin-polarised): 19 s on 16 vCPUs (AMD EPYC).", "PBEsol+U search for the lowest filling of the orbitals, 2 runs (20 atoms, 18 k-points, spin-polarised, light settings): 18 to 19 s each on 4 vCPUs (Intel Xeon).", "PBEsol+U relaxation (20 atoms, 48 k-points, spin-polarised, 8 steps): 26 s on 16 vCPUs (AMD EPYC).", "PBEsol+U single point with band energies, 3 runs (20 atoms, 200 k-points, spin-polarised): from 24 s (bands at 60 k-points) to 48 s (bands at 15 k-points) on 16 vCPUs, summing to 2.0 min.", "PBEsol+U DFPT Γ-point phonons, permittivity and Born charges with their ground state (20 atoms, 120 k-points, further k-points of its own for the field's response, spin-polarised): 3.1 min on 16 vCPUs (AMD EPYC).", "Together these used 26 vCPU-hours."]}}